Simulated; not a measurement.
{"formula": "Rb2ZnSn", "space_group": "Cmcm", "property": "Bader charges", "method": {"name": "r²SCAN, with Bader's analysis of the density", "program": "our DFT code", "known_error": "In our tests on over 100 crystals, our DFT code's and VASP's mean charges of an element differed by 0.01 e in the median, and by about 0.3 e at most, in perchlorates, where our DFT code's match a calculation with all the electrons."}, "notes": ["A Bader charge is not an oxidation state: in a salt it's usually smaller, and in an alloy it also counts how the atoms share the space.", "Our own script averages the atoms' charges, and gives any maximum of the density on a bond between two like atoms of a non-metal or metalloid to those atoms.", "The values leave out spin–orbit coupling."], "structure": {"cell": {"a": 11.403, "b": 8.259, "c": 6.721}, "sites": [["Rb", "8g", 0.1665, 0.3455, 0.25], ["Zn", "4a", 0, 0, 0], ["Sn", "4c", 0, 0.7623, 0.25]], "relaxed_in": "r²SCAN", "starting_structure": "a calculated one, made by putting other elements into a structure from the Materials Project or the Crystallography Open Database and relaxing it with the learned potential PET-OMat"}, "values": {"mean_charges_e": {"Rb": 0.71, "Zn": -0.28, "Sn": -1.14}, "mean_basin_volumes_Å3": {"Rb": 34.0, "Zn": 34.0, "Sn": 56.2}}, "ground_state": {"method": "r²SCAN", "program": "our DFT code", "energy_above_hull_meV_per_atom": 0, "magnetic_order": "none"}, "notes_on_the_results": {"notes": ["The remaining notes are on the crystal's structure and ground state.", "At its size, the gap in r²SCAN is typically 20 to 40% too narrow, by our tests, and can be under half the real one."]}, "run_times": {"this_property": ["Our DFT code, r²SCAN single point with Bader charges (8 atoms, 144 k-points): 28 s on 4 vCPUs (Intel Xeon)."]}}